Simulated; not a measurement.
{"property": "how strain changes a hop's barrier", "host": "θ-Al2O3", "formula": "Al2O3", "defect": "an interstitial As", "symbol": "As_i", "method": "Plane-wave PAW DFT, in a supercell of 190 sites with one k-point away from Γ, Gaussian smearing of 0.01 eV and no symmetry, at 0 K and without vibrations, dispersion or spin–orbit coupling. The starts are the lowest form and the highest saddle of the lowest path for long-range travel that a search with elastic bands had found in r²SCAN, without strain and with an older build. r²SCAN relaxed the atoms to 0.005 eV/Å without strain, and to 0.01 at each strain of the series. The saddle, to twice those forces, came from a minimum-mode search that tested its curvature and order once but not its ends, and was mostly followed by relaxations across that mode and our own Newton steps along it. HSE06 and PBEsol each moved the atoms again, without strain. Each method has its own lattice and elastic constants, and its cutoff's middle is 570 eV in r²SCAN, 510 eV in HSE06 and 510 eV in PBEsol. Each relaxed cell was searched for lower electronic states. A strained one starts from the unstrained structure and magnetic order, so another form may come lower under strain. Dipoles come from the stress less the perfect supercell's, averaged over the defect's own symmetry. Charged formation energies have Kumagai and Oba's correction, with r²SCAN's static permittivity and its slope in the strain. Their dipoles take the band edge's own slope, in place of the program's estimated offset. A barrier is a plain difference of energies.", "known_error": "This kind missed its check against measurements. The main methods missed five measured migration volumes, all small, by 93% of their mean size on average. Only one was in a host with a gap, germanium, where r²SCAN has the right sign but over twice the size. No saddle's anisotropy was checked. A migration volume can depend on the supercell's size, mostly in oxides and Ge. In r²SCAN a larger supercell changed 13 of 77 migration volumes by over 10% and 0.5 Å³, with a median of 19% among those. Ten of them were among the 32 in oxides, and two among the five in Ge.", "definitions": "Strain and stress are positive in tension. The conventional cell's a lies along x and its b in the plane of x and y, and tensors are listed as xx, yy, zz, yz, xz and xy. The elastic dipole is minus the formation energy's slope in the strain, with the atoms' chemical potentials fixed. The relaxation volume is that energy's slope in the pressure, where 1 Å³ is 6.24 meV/GPa. It's the crystal's change of volume at a fixed number of sites. An atom's listed neighbours are only its nearest, and may leave out bonds that are over about a tenth longer. A charged defect's values depend on where its electrons go, and have the Fermi level tied to the valence band's top unless they name the conduction band. Where a strain splits either edge, dipoles and slopes take its mean. The barrier is the saddle's energy over the lowest form's, which needn't lie beside it, and leaves out the defect's formation. The migration dipole is the saddle's less the mean over the lowest form's orientations, and a positive migration volume means that pressure raises the barrier. Under biaxial strain the crystal is a film on the named plane with a free face, and under uniaxial stress a bar along the named direction with free sides, both by linear elasticity.", "notes": ["In its lowest form the added As has taken a site of O, and the atom between the sites is the O that it ousted.", "Another form lay within 0.15 eV of the lowest, and could fall below it under strain.", "This charge needn't be the stable one at a given Fermi level.", "Without strain, one such path runs only along one line, or any equivalent one, and the search found none as low that spreads further."], "host_crystal": {"space_group": "C2/m", "a_b_c_Å": {"r²SCAN": [11.809, 2.91, 5.621], "HSE06": [11.802, 2.908, 5.615], "PBEsol": [11.814, 2.919, 5.635]}, "β_in_r²SCAN_degrees": 104.1, "volume_per_atom_Å3": {"r²SCAN": 9.37, "HSE06": 9.35, "PBEsol": 9.42}, "bulk_modulus_GPa": {"r²SCAN": 203, "HSE06": 203, "PBEsol": 190}, "elastic_constants_in_r²SCAN_GPa": {"C11": 298, "C12": 123, "C13": 147, "C15": -30, "C22": 428, "C23": 71, "C25": 16, "C33": 444, "C35": 17, "C44": 83, "C46": 23, "C55": 113, "C66": 133}, "band_gap_eV": {"r²SCAN": 5.57, "HSE06": 6.6, "PBEsol": 4.55}, "gap_under_pressure_meV_per_GPa": {"r²SCAN": 44.9, "HSE06": 45.4, "PBEsol": 44.9}}, "lowest_form": {"charge": -1, "net_spin_μB": 0, "structure_in_r²SCAN": {"point_group_within_0.1_Å": "m", "in_words": "One As has 1 O at 1.72 Å and 3 Al at 2.23 to 2.29 Å, and lies 0.22 Å from a site of O, which in the perfect crystal has 3 neighbours at a mean 1.83 Å. One O lies between the sites, with 1 As at 1.72 Å and 2 Al at 1.75 Å. The host's other largest moves are Al by 0.66 Å.", "nearest_atoms_Å": ["O -0.84 0.00 -0.18", "As 0.84 0.00 0.18", "Al -1.86 -1.38 -0.53", "Al -1.86 1.37 -0.54", "Al 1.50 0.00 2.32", "Al 1.28 -1.66 -1.33", "Al 1.28 1.66 -1.33"]}, "Bader_charges_and_volumes_in_r²SCAN": "As -0.88 e and 20.4 Å³; O -1.51 e and 9.4 Å³; the perfect host's Al +2.59 e and 3.3 Å³; the perfect host's O -1.73 e and 13.4 Å³", "elastic_dipole_eV": {"r²SCAN": [33.6, 30.5, 43.6, 0.0, -3.4, 0.0], "HSE06": [33.2, 30.0, 43.2, 0.0, -3.6, 0.0], "PBEsol": [31.7, 27.7, 39.5, 0.0, -3.1, 0.0]}, "relaxation_volume_Å3": {"r²SCAN": 27.7, "HSE06": 27.4, "PBEsol": 27.2}, "relaxation_volume_with_the_Fermi_level_at_the_conduction_band_Å3": {"r²SCAN": 20.5, "HSE06": 20.1, "PBEsol": 20.0}}, "saddle": {"charge": -1, "net_spin_μB": 0, "structure_in_r²SCAN": {"point_group_within_0.1_Å": "-1", "in_words": "One As lies between the sites, with 2 O at 2.02 Å and 2 Al at 2.22 Å. One O has 2 Al at 1.82 to 1.89 Å, 1 As at 2.02 Å and 1 Al at 2.10 Å, and lies 0.55 Å from a site of O, which in the perfect crystal has 3 neighbours at a mean 1.83 Å. The host's other largest moves are O by 0.55 Å.", "nearest_atoms_Å": ["O -0.86 0.35 0.39", "As 0.86 -0.35 -0.39", "Al -0.74 1.85 1.42", "Al -0.82 -1.17 1.51", "O 2.59 -1.06 -1.16", "Al -0.77 0.36 -1.71", "Al 2.50 -1.07 0.94"]}, "Bader_charges_and_volumes_in_r²SCAN": "As -0.91 e and 19.6 Å³; O -1.61 e and 11.5 Å³", "elastic_dipole_eV": {"r²SCAN": [28.9, 18.2, 44.8, -7.6, -10.5, 0.5], "HSE06": [28.5, 17.5, 45.4, -7.5, -10.8, 0.6], "PBEsol": [27.1, 17.7, 40.5, -7.4, -9.2, 0.1]}, "relaxation_volume_Å3": {"r²SCAN": 23.2, "HSE06": 23.0, "PBEsol": 22.8}, "relaxation_volume_with_the_Fermi_level_at_the_conduction_band_Å3": {"r²SCAN": 16.0, "HSE06": 15.8, "PBEsol": 15.6}}, "hop": {"largest_moves_between_its_ends": "As by (0.5, -1.4, -0.2) Å", "barrier_eV": {"r²SCAN": 0.26, "HSE06": 0.28, "PBEsol": 0.07}, "migration_dipole_eV": {"r²SCAN": [-4.7, -12.2, 1.2, -7.6, -7.2, 0.5], "HSE06": [-4.7, -12.5, 2.2, -7.5, -7.2, 0.6], "PBEsol": [-4.6, -10.0, 1.0, -7.4, -6.1, 0.1]}, "migration_volume_Å3": {"r²SCAN": -4.4, "HSE06": -4.4, "PBEsol": -4.4}, "slopes_of_the_barrier": {"meV_per_%_of_biaxial_strain": {"(0 0 1)": {"r²SCAN": 190, "HSE06": 197, "PBEsol": 167}}, "meV_per_%_of_strain_under_uniaxial_stress": {"[1 0 0]": {"r²SCAN": 45, "HSE06": 47, "PBEsol": 49}}}, "classical_rates_with_an_assumed_prefactor_of_1e13_per_s": {"at_400_°C": "A method's barrier is under 3 kT, so such a rate doesn't apply."}}, "agreement_of_the_methods": "Each of the defect's volumes and slopes has 3 methods. Of the 7 that aren't close to zero, they agree on every sign, and their range is a median 3% of the largest size.", "series_in_r²SCAN": {"hydrostatic_pressure": {"volume_change_%": [-1.5, 0.0, 1.5], "pressure_GPa": [3.14, 0.0, -2.97], "lowest_form": {"mean_distance_from_As_to_its_1_nearest_O_Å": [1.715, 1.718, 1.722]}, "saddle": {"mean_distance_from_As_to_its_2_nearest_O_Å": [2.015, 2.02, 2.024]}, "barrier_eV": [0.17, 0.255, 0.339]}, "biaxial_strain_on_(0 0 1)": {"strain_%": [-2.0, -1.0, 0.0, 1.0, 2.0], "stress_GPa": [-8.51, -4.3, 0.0, 4.27, 8.45], "volume_change_per_unit_strain": 1.5, "lowest_form": {"mean_distance_from_As_to_its_1_nearest_O_Å": [1.708, 1.713, 1.718, 1.725, 1.731]}, "saddle": {"mean_distance_from_As_to_its_2_nearest_O_Å": [1.987, 2.003, 2.02, 2.037, 2.054]}, "barrier_eV": [null, 0.066, 0.255, 0.444, 0.625], "notes": ["Where the barrier is null for no other reason, the saddle's structure has come level with the lowest form or below it, so the hop has changed."]}, "uniaxial_stress_along_[1 0 0]": {"strain_%": [-1.0, 0.0, 1.0], "stress_GPa": [-2.09, 0.0, 2.14], "volume_change_per_unit_strain": 0.45, "lowest_form": {"mean_distance_from_As_to_its_1_nearest_O_Å": [1.716, 1.718, 1.721]}, "saddle": {"mean_distance_from_As_to_its_2_nearest_O_Å": [2.017, 2.02, 2.023]}, "barrier_eV": [0.207, 0.255, 0.297]}}, "run_times": ["r²SCAN relaxation and search for lower states of the perfect supercell, in the DFT code (190 atoms): 121 s on 8 vCPUs (AMD EPYC).", "r²SCAN relaxation and search for lower states, in the DFT code (191 atoms): 117 s on 8 vCPUs (AMD EPYC).", "r²SCAN relaxations and searches for lower states under strain of the perfect supercell, in the DFT code, 3 runs (190 atoms): 175 to 450 s each on 8 vCPUs (AMD EPYC).", "r²SCAN relaxations and searches for lower states under strain, in the DFT code (191 atoms): 1,814 s on 8 vCPUs (Intel Xeon).", "r²SCAN saddle search and search for lower states, in the DFT code (191 atoms): 589 s on 8 vCPUs (AMD EPYC).", "r²SCAN saddle searches and searches for lower states under strain, in the DFT code (191 atoms): 840 s on 8 vCPUs (AMD EPYC).", "HSE06 relaxation and search for lower states of the perfect supercell, in the DFT code (190 atoms): 25 s on one H200.", "HSE06 relaxation and search for lower states, in the DFT code (191 atoms): 23 s on one H200.", "HSE06 saddle search and search for lower states, in the DFT code (191 atoms): 30 s on one H200.", "PBEsol relaxation and search for lower states of the perfect supercell, in the DFT code (190 atoms): 55 s on 8 vCPUs (AMD EPYC).", "PBEsol relaxation and search for lower states, in the DFT code (191 atoms): 142 s on 8 vCPUs (Intel Xeon).", "PBEsol saddle search and search for lower states, in the DFT code (191 atoms): 102 s on 8 vCPUs (Intel Xeon)."]}